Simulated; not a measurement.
{"formula": "MgPd6Cu2", "space_group": "P4_2/mnm", "property": "optical response and colour of a metal", "method": {"name": "r²SCAN", "program": "dft", "known_error": "In our tests on 21 metals, its reflectance near 633 nm missed the measured one by 4 percentage points in the median, but by 19 to 28 in copper, TiN and AuAl₂, and in an earlier test by 38 in VN."}, "notes": ["The spectrum is that of independent particles, without local fields or spin–orbit coupling. The free electrons' damping isn't calculated, but taken as 0.1 eV. The transitions between bands are smeared by 0.1 eV, and their lifetimes, which would smooth peaks and dips, are left out.", "A reflectance is a flat surface's at normal incidence, and the colour is that of its mirror reflection in daylight. They and ε are means over polarisations. The film is free-standing and has that mean ε, and the sunlight is AM1.5G. The sphere is far smaller than the wavelength, and a value for a range is a mean over photon energy.", "r²SCAN puts the filled d bands of Cu too high, so any transitions from them begin too low, in a true metal by some tenths of an eV.", "The lowest plasmon is taken as the first energy at which ε₁ rises through zero with an ε₂ under 2, or under 5 if that zero is sharp."], "structure": {"cell": {"a": 8.09, "c": 3.924}, "sites": [["Mg", "2a", 0, 0, 0], ["Pd", "4f", 0.3454, 0.3454, 0], ["Pd", "8i", 0.0091, 0.328, 0], ["Cu", "4g", 0.3198, 0.6802, 0]], "relaxed_in": "r²SCAN", "starting_structure": "a calculated one from the Alexandria database"}, "values": {"unscreened_plasma_energy_of_free_electrons_eV": 4.55, "polarisation_of_plasmon_and_onset": "none, as they are those of the mean ε", "lowest_plasmon_eV": null, "interband_onset_eV": null, "reflectance_percent": {"450 nm": 57, "550 nm": 62, "633 nm": 65, "650 nm": 66}, "permittivity_at_633_nm": {"ε1": -10, "ε2": 17}, "interband_ε2": {"0.5 eV": 105, "0.75 eV": 57, "1 eV": 38, "1.25 eV": 31, "1.5 eV": 24, "2 eV": 16, "3 eV": 9.8, "5 eV": 5.6}, "plasmonic_quality_−ε1/ε2_at_633_nm": 0.61, "colour_CIELAB": {"L*": 83, "a*": 1, "b*": 5, "C*": 5}, "sunlight_absorbed_by_an_opaque_piece_percent": 32, "daylight_through_a_10_nm_film_percent": 27, "width_of_hyperbolic_range_eV": 0.0, "absorption_of_a_small_sphere_in_water_um2_per_um3": {"400 to 700 nm": 20, "700 to 1350 nm": 4.2}, "mean_interband_ε2_from_800_to_2500_nm": 45}, "ground_state": {"method": "r²SCAN", "program": "dft", "energy_above_hull_meV_per_atom": 25, "magnetic_order": "none"}, "notes_on_the_results": {"notes": ["The free electrons' plasma energy is 4.55 eV (4.5 across c and 4.6 along c). The mean ε₁ first rises through zero at 7.33 eV, but with an ε₂ of 2.1 that is too damped to count as a plasmon. With such a loss a zero counts only if its width is under a fifth of its energy, and this one's width is 2.99 eV. The mean ε has no plasmon up to 24 eV.", "The mean ε₂ of the transitions between bands is already over 1 at 0.3 eV, the lowest energy that is looked at, so no onset is given.", "At 633 nm, depending on the polarisation, it reflects 64% across c and 68% along c, a contrast of 4 points.", "The absorption of a small sphere of it in water has no strong, clear peak between 0.5 and 5 eV, but rises to 89 μm² per μm³ by 5 eV. The sphere's plasmon needs ε₁ near −3.5 and a small ε₂."]}, "run_times": {"this_property": ["r²SCAN single point with independent-particle optics (18 atoms, 224 k-points, 112-point k-mesh for the optics, 297 bands, k·p interpolation between the k-points): 6.7 min on 4 vCPUs (Intel Xeon)."]}}